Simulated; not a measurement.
{"formula": "LaMg2Ag2", "space_group": "I4/mmm", "property": "Bader charges", "method": {"name": "r²SCAN, with Bader's analysis of the density", "program": "our DFT code", "known_error": "In our tests on over 100 crystals, our DFT code's and VASP's mean charges of an element differed by 0.01 e in the median, and by about 0.3 e at most, in perchlorates, where our DFT code's match a calculation with all the electrons."}, "notes": ["A Bader charge is not an oxidation state: in a salt it's usually smaller, and in an alloy it also counts how the atoms share the space.", "Our own script averages the atoms' charges, and gives any maximum of the density on a bond between two like atoms of a non-metal or metalloid to those atoms.", "Electrons between the atoms, as in an electride, count as an atom's unless the density has a maximum there."], "values": {"mean_charges_e": {"La": 1.5, "Mg": 1.32, "Ag": -2.07}, "mean_basin_volumes_Å3": {"La": 25.5, "Mg": 9.1, "Ag": 37.9}}, "structure": {"cell": {"a": 4.317, "c": 12.821}, "sites": [["La", "2a", 0, 0, 0], ["Mg", "4d", 0, 0.5, 0.25], ["Ag", "4e", 0, 0, 0.3916]], "relaxed_in": "r²SCAN", "starting_structure": "a calculated one from the Open Quantum Materials Database"}, "ground_state": {"method": "r²SCAN", "program": "our DFT code", "energy_above_hull_meV_per_atom": 19, "magnetic_order": "none"}, "run_times": {"this_property": ["Our DFT code, r²SCAN single point with Bader charges (5 atoms, 800 k-points): 14 s on 4 vCPUs (AMD EPYC)."]}}